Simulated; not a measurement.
{"formula": "CdBeO2", "space_group": "I-42d", "property": "quasiparticle band gap", "method": {"name": "G₀W₀ from r²SCAN, without phonons or spin–orbit coupling, but for the values that name the coupling", "program": "dft", "known_error": "In our tests on 25 oxides such as SnO₂, CaO and LaAlO₃, G₀W₀ from r²SCAN missed 12 measured band gaps by 0.4 eV on average, either way, and lay 0.3 above 13 edges of absorption."}, "notes": ["For the gap with spin–orbit coupling, each band edge is moved as the coupling moves it in r²SCAN.", "Excitons absorb light below this gap: by some tens of meV in a covalent semiconductor, by up to several tenths of an eV in an oxide, and by 1 to 4 eV where molecular ions or separate groups, such as NO₂⁻ or VO₄³⁻, hold them.", "The DFT code gives the quasiparticle levels, and our own scripts extrapolate them in plane waves and k-points and interpolate them onto a denser mesh of k-points.", "Coordinates of k are in the reciprocal axes of the conventional cell."], "structure": {"cell": {"a": 4.648, "c": 7.667}, "sites": [["Cd", "4a", 0, 0, 0], ["Be", "4b", 0, 0, 0.5], ["O", "8d", 0.3496, 0.25, 0.125]], "relaxed_in": "r²SCAN", "starting_structure": "a calculated one from the Alexandria database"}, "values": {"band_gap_eV": 3.38, "gap_type": "indirect", "valence_top_at": "near k = (0.62, 0, 0)", "conduction_bottom_at": "Γ", "least_direct_gap_eV": 3.49, "least_direct_gap_at": "Γ", "numerical_error_eV": 0.07, "quasiparticle_weight_at_valence_top": 0.76, "quasiparticle_weight_at_conduction_bottom": 0.82, "gap_between_the_same_states_in_r²SCAN_eV": 1.93, "gap_between_the_same_states_with_bare_exchange_eV": 10.4, "band_gap_with_spin_orbit_eV": 3.38, "least_direct_gap_with_spin_orbit_eV": 3.49}, "ground_state": {"method": "r²SCAN", "program": "dft", "energy_above_hull_meV_per_atom": 108, "band_gap_eV": 1.93, "magnetic_order": "none"}, "notes_on_the_results": {"notes": ["On 64 k-points, with the screening and the empty bands cut off at 100 eV, G₀W₀'s gap is an unconverged 2.98 eV. Extrapolating the mesh, from 27 and 64 points, changes that by +0.02 eV. Extrapolating the basis, by runs with harder PAW files and cutoffs of up to 400 eV on a coarser mesh, and by a remainder that is fitted to higher cutoffs in small cells, changes it by +0.38 eV. An edge lies between the mesh's points, where the correction is interpolated. The numerical error is about ±0.07 eV, mostly from the basis.", "Spin–orbit coupling changes r²SCAN's gap by under 0.02 eV."]}, "run_times": {"this_property": ["G₀W₀@r²SCAN quasiparticle energies with their ground state, 5 runs (8 atoms): from 7 s (3×3×3 k-mesh, 222 bands, 100 eV screening cutoff) to 55 s (16 k-points, 824 bands, 260 eV screening cutoff) on 4 vCPUs (AMD EPYC), summing to 1.8 min.", "G₀W₀@r²SCAN quasiparticle energies with their ground state (8 atoms, 16 k-points, 1,541 bands, 400 eV screening cutoff): 56 s on 16 vCPUs (AMD EPYC).", "r²SCAN single point with band energies, 2 runs (8 atoms, 5×5×5 k-mesh): 6 s (bands at 12 k-points) and 6 s (bands at 1 k-point) on 4 vCPUs (AMD EPYC).", "r²SCAN+SOC single point with band energies (8 atoms, 5×5×5 k-mesh, with a search for the band edges over many further k-points): 7 s on 16 vCPUs (AMD EPYC).", "Together these used 25 vCPU-minutes."]}}